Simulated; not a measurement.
{"formula": "Ba2MnNbS6", "space_group": "R-3m", "property": "Bader charges", "method": {"name": "r²SCAN, with Bader's analysis of the density", "program": "our DFT code", "known_error": "In our tests on over 100 crystals, our DFT code's and VASP's mean charges of an element differed by 0.01 e in the median, and by about 0.3 e at most, in perchlorates, where our DFT code's match a calculation with all the electrons."}, "notes": ["A Bader charge is not an oxidation state: in a salt it's usually smaller, and in an alloy it also counts how the atoms share the space.", "Our own script averages the atoms' charges, and gives any maximum of the density on a bond between two like atoms of a non-metal or metalloid to those atoms.", "Electrons between the atoms, as in an electride, count as an atom's unless the density has a maximum there.", "The remaining notes are on the crystal's structure and ground state.", "Without a U, r²SCAN can turn an insulating sulfide or selenide with moments into a metal, as r²SCAN did GaV₄S₈ in our tests, though most such metals had no gap in HSE06 either.", "r²SCAN can give a metal moments that are too large, or that the real one lacks, and can choose the wrong order."], "structure": {"cell": {"a": 6.836, "c": 34.364}, "sites": [["Ba", "6c", 0, 0, 0.1216], ["Ba", "6c", 0, 0, 0.2928], ["Mn", "6c", 0, 0, 0.4141], ["Nb", "3a", 0, 0, 0], ["Nb", "3b", 0, 0, 0.5], ["S", "18h", 0.1664, 0.8336, 0.6255], ["S", "18h", 0.1652, 0.8348, 0.4568]], "relaxed_in": "r²SCAN", "starting_structure": "a calculated one from the Alexandria database"}, "values": {"mean_charges_e": {"Ba": 1.56, "Mn": 1.32, "Nb": 2.04, "S": -1.08}, "mean_basin_volumes_Å3": {"Ba": 26.4, "Mn": 9.6, "Nb": 11.6, "S": 26.3}}, "ground_state": {"method": "r²SCAN", "program": "our DFT code", "energy_above_hull_meV_per_atom": 48, "magnetic_order": "antiferromagnetic"}, "run_times": {"this_property": ["Our DFT code, r²SCAN single point with Bader charges (40 atoms, 128 k-points, spin-polarised): 2.5 min on 16 vCPUs (AMD EPYC)."]}}